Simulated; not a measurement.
{"formula": "(NH4)2PtBr6", "space_group": "Fm-3m", "property": "band gap", "method": {"name": "HSE06, without phonons or spin–orbit coupling, but for the values that name the coupling", "program": "dft", "known_error": ""}, "notes": ["The change that spin–orbit coupling makes to the gap is from HSE06 made self-consistent with it."], "structure": {"cell": {"a": 10.265}, "sites": [["N", "8c", 0.25, 0.25, 0.25], ["H", "32f", 0.3077, 0.3077, 0.3077], ["Pt", "4a", 0, 0, 0], ["Br", "24e", 0.2417, 0, 0]], "relaxed_in": "r²SCAN+rVV10", "starting_structure": "a calculated one, made by putting other elements into a structure from the Materials Project or the Crystallography Open Database and relaxing it with the learned potential PET-OMat"}, "values": {"band_gap_eV": 1.95, "gap_type": "indirect, but nearly direct", "valence_top_at": "Γ", "conduction_bottom_at": "X", "least_direct_gap_eV": 1.97, "least_direct_gap_at": "X", "band_gap_with_spin_orbit_eV": 1.91, "gap_type_with_spin_orbit": "indirect", "least_direct_gap_with_spin_orbit_eV": 2.01}, "ground_state": {"method": "r²SCAN+rVV10", "program": "dft", "energy_above_hull_meV_per_atom": 0, "band_gap_eV": 1.18, "band_gap_with_spin_orbit_eV": 1.14, "magnetic_order": "none"}, "run_times": {"this_property": ["HSE06 single point, 2 runs (17 atoms): 7 s (16 k-points) and 14 s (4×4×4 k-mesh) on 16 vCPUs.", "HSE06+SOC single point (17 atoms, 16 k-points): 26 s on 16 vCPUs (AMD EPYC).", "Together these used 13 vCPU-minutes."]}}